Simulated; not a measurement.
{"formula": "Ag3IO6", "space_group": "C2/m", "property": "electric field gradients and quadrupole couplings", "method": {"name": "r²SCAN", "program": "dft", "known_error": "In our tests on 74 crystals, 83 quadrupole couplings of various elements lay typically 10% from the measured ones, and within 25% four times in five, though small ones can be far off."}, "notes": ["The gradients are for atoms at rest. Vzz is the tensor's principal value of largest size. A coupling is the size of eQVzz/h, for the isotope's tabulated quadrupole moment Q (Stone, IAEA, INDC(NDS)-0833, 2021). A site's number counts its element's sites in the structure's order.", "Spin–orbit coupling is left out, which can move the gradients at and beside I. In our tests it moved some heavy elements' by next to nothing, and Bi's in Bi₂Se₃ by over half.", "The remaining notes are on the crystal's structure and ground state.", "r²SCAN puts Cu's and Ag's filled d levels too high, so such a compound's gap is typically 0.8 to 1.5 eV too narrow, and can close."], "caution": "Some of these results are doubtful; see the notes after them.", "values": {"sites": {"Ag1": {"Vzz_1e21_V_per_m2": -2.84, "asymmetry": 0.03}, "Ag2": {"Vzz_1e21_V_per_m2": -5.76, "asymmetry": 0.87}, "I": {"Vzz_1e21_V_per_m2": -11.3, "asymmetry": 0.06, "Vzz_axis": "towards a neighbouring O", "isotope": "127I", "quadrupole_coupling_size_MHz": 189, "highest_NQR_line_MHz": 56.5}, "O1": {"Vzz_1e21_V_per_m2": 16.5, "asymmetry": 0.07, "isotope": "17O", "quadrupole_coupling_size_MHz": 10.2, "highest_NQR_line_MHz": 3.06}, "O2": {"Vzz_1e21_V_per_m2": 12.9, "asymmetry": 0.98, "isotope": "17O", "quadrupole_coupling_size_MHz": 7.96, "highest_NQR_line_MHz": 2.11}}}, "structure": {"cell": {"a": 10.651, "b": 5.346, "c": 4.942, "beta": 111.27}, "sites": [["Ag", "2a", 0, 0, 0], ["Ag", "4i", 0.2281, 0, 0.7165], ["I", "2d", 0, 0.5, 0.5], ["O", "4i", 0.3385, 0, 0.1882], ["O", "8j", 0.0813, 0.2477, 0.3358]], "relaxed_in": "r²SCAN", "starting_structure": "a calculated one from the Alexandria database"}, "ground_state": {"method": "r²SCAN", "program": "dft", "energy_above_hull_meV_per_atom": 53, "magnetic_order": "none"}, "notes_on_the_results": {"notes": ["By Löwdin's projections, I's p orbital along the axis of Vzz holds 0.81 electrons, and the two across it 0.85 each on average. These counts move charge from anions to cations, so they compare only between sites with like neighbours, and to about 0.03 electron. In our tests an imbalance of under 0.2 electron followed the gradient poorly.", "Where the asymmetry is near 1, Vzz's sign and axis say little."]}, "run_times": {"this_property": ["r²SCAN single point with electric field gradients (10 atoms, 300 k-points): 15 s on 4 vCPUs (Intel Xeon).", "r²SCAN single point (10 atoms, 300 k-points): 21 s on 4 vCPUs (Intel Xeon).", "Together these used 2.4 vCPU-minutes."]}}